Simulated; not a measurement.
{"formula": "Mn2NbGa", "space_group": "P4/mmm", "property": "plasma frequency and Fermi velocity", "method": {"name": "r²SCAN", "program": "The DFT code and BoltzTraP2 26.3.1", "known_error": "In our tests on 28 metals, its plasma frequencies missed the measured ones by 13% in the median and were mostly too high, most of all in the magnets Fe and FeSn, at 1.7 and 2.6 times the measured."}, "notes": ["BoltzTraP2 interpolated the bands from 424 irreducible k-points. The sums over the Fermi surface are at 300 K, without spin–orbit coupling. The plasma frequency is Drude's, unscreened. All electrons are taken to have one mean free path λ, which isn't calculated. Correlations that make electrons heavier are left out.", "These are the figures of the magnetic order that is given, and can change much with that order.", "The remaining notes are on the crystal's structure and ground state.", "r²SCAN can give a metal moments that are too large, or that the real one lacks, and can choose the wrong order.", "r²SCAN's large moments on Mn made several metals' volumes over 5% too large in our tests."], "caution": "The crystal's structure or ground state is in some doubt; see the notes after the results.", "values": {"plasma_frequency_eV": 2.86, "rms_fermi_velocity_1e5_m_per_s": 2.81, "resistivity_times_mean_free_path_1e-16_ohm_m2": 18.7, "lowest_plasma_frequency_eV": 1.53, "highest_plasma_frequency_eV": 3.33, "resistivity_times_mean_free_path_along_best_axis_1e-16_ohm_m2": 14.0, "resistivity_times_mean_free_path_along_worst_axis_1e-16_ohm_m2": 56.4}, "structure": {"cell": {"a": 3.289, "c": 5.616}, "sites": [["Mn", "2g", 0, 0, 0.255], ["Nb", "1c", 0.5, 0.5, 0], ["Ga", "1d", 0.5, 0.5, 0.5]], "relaxed_in": "r²SCAN", "starting_structure": "a calculated one from the Alexandria database"}, "ground_state": {"method": "r²SCAN", "program": "dft", "energy_above_hull_meV_per_atom": 84, "magnetic_order": "antiferromagnetic"}, "notes_on_the_results": {"notes": ["The plasma frequency is 3.33 eV in the ab plane and 1.53 along c, with a root mean square of 2.86. On their own k-mesh, these sums have 0.60 states per eV and atom at the Fermi level.", "The resistivity times λ is 14.0 × 10⁻¹⁶ Ω m² in the ab plane and 56.4 along c, with a harmonic mean of 18.7.", "The remaining notes are on the crystal's structure and ground state.", "Another structure of this formula, one from the Materials Project in space group Fm-3m, lies 33 meV per atom below the crystal."]}, "run_times": {"this_property": ["r²SCAN single point with band energies, 5 runs (8 atoms, 726 k-points, spin-polarised): from 9 s (bands at 72 k-points) to 22 s (bands at 320 k-points) on 16 vCPUs (Intel Xeon), summing to 79 s.", "BoltzTraP2, band interpolation and Boltzmann transport, 3 runs (8 atoms, 16 bands): from 5 s (72 irreducible k-points) to 6 s (424 irreducible k-points) on 4 vCPUs (AMD EPYC), summing to 16 s.", "Together these used 22 vCPU-minutes."]}}